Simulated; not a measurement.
{"formula": "YNiB4", "space_group": "I4/mmm", "property": "phonon-limited electrical resistivity", "method": {"name": "Harmonic phonons and their coupling to the electrons by linear response in r²SCAN, without spin–orbit coupling, and then the Boltzmann equation, whose result our own script scales to the converged plasma energy", "program": "dft", "known_error": "In our tests it gave 0.35 to 1.6 times the measured resistivities of 37 compounds, and typically 0.85 times."}, "notes": ["The mesh of phonons stands for a supercell 14 Å wide. The electrons' smearing of 0.4 eV, with which the phonons were calculated, can hide a weak charge-density wave. For the sums over the Fermi surface, the phonons and their coupling were interpolated onto a much denser mesh.", "The resistivity that is given without an axis is the inverse of the conductivity's mean over directions, the mean free path is a mean too, and the plasma energy a root mean square.", "In our tests on 20 superconductors, λ in r²SCAN was typically 1.5 times the value inferred from experiment."], "values": {"resistivity_300K_microohm_cm": 33, "resistivity_by_axis_300K_microohm_cm": {"a": 35, "c": 30}, "resistivity_rise_300K_percent_per_K": 0.5, "resistivity_77K_microohm_cm": 2.2, "resistivity_of_8nm_wire_along_best_of_three_axes_300K_microohm_cm": 54, "current_weighted_mean_free_path_300K_nm": 7.6, "drude_lifetime_300K_fs": 19, "electronic_thermal_conductivity_by_wiedemann_franz_300K_W_per_m_K": 22, "plasma_energy_eV": 2.8, "plasma_energy_by_axis_eV": {"a": 2.7, "c": 2.9}, "root_mean_square_fermi_speed_1e6_m_per_s": 0.33, "states_of_both_spins_at_fermi_level_per_eV_per_atom": 0.27, "electron_phonon_coupling_lambda": 0.27, "transport_electron_phonon_coupling": 0.28, "phonon_energy_below_which_half_of_the_transport_coupling_lies_meV": 45, "phonon_energy_below_which_half_of_the_resistivity_at_77K_lies_meV": 20}, "structure": {"cell": {"a": 7.511, "c": 8.508}, "sites": [["Y", "4d", 0, 0.5, 0.25], ["Y", "4e", 0, 0, 0.2962], ["Ni", "8i", 0.2274, 0, 0], ["B", "16l", 0.2237, 0.3881, 0], ["B", "16m", 0.233, 0.233, 0.1524]], "relaxed_in": "r²SCAN", "starting_structure": "a calculated one from the Materials Project"}, "ground_state": {"method": "r²SCAN", "program": "dft", "energy_above_hull_meV_per_atom": 0, "magnetic_order": "none"}, "notes_on_the_results": {"notes": ["In μΩ cm, the resistivity is 1207 times the transport coupling, λ_tr, over the square of the plasma energy in eV, times 0.73 for how fully 300 K excites the phonons, and times 1.04 for the rest: the current favours the states that scatter least, and the bands change within kT of the Fermi level. The rise with temperature and the value at 77 K are by Ziman's formula, which at 77 K lay 10 to 80% above the full Boltzmann equation in our tests.", "The wire is a square one along c, the best of three directions at right angles, whose walls scatter every electron diffusely. Wires in other directions may differ: in our two tests on cubic metals, they gave up to 7% more in NiAl, and about twice as much in ReO₃.", "The mean free path isn't scaled to the converged plasma energy, and its convergence with the mesh for the Fermi surface wasn't checked. With an eighth of the points on the mesh for the Fermi surface, the resistivity comes out 2% lower, and changes by up to 2% along single directions, and the wire's differs by under 1%. The density of states on the mesh for the Fermi surface is 5% below the converged one, so λ is probably about as much too low. The figure that is given for the states at the Fermi level is the converged one, and not the mesh's. The phonons' own mesh wasn't refined."]}, "run_times": {"this_property": ["r²SCAN single point (24 atoms, 45 k-points): 19 s on 4 vCPUs (Intel Xeon).", "r²SCAN single point (24 atoms, 384 k-points): 10 s on 16 vCPUs (Intel Xeon).", "r²SCAN relaxation (24 atoms, 192 k-points, 2 steps): 9 s on 16 vCPUs (Intel Xeon).", "r²SCAN DFPT electron–phonon coupling with its ground state, Boltzmann resistivity and Eliashberg equations (24 atoms, 4×4×4 k-mesh, 2×2×2 q-mesh, 12×12×12 fine k- and q-mesh): 60 min on 60 vCPUs (Intel Xeon).", "Together these used 60 vCPU-hours."]}}